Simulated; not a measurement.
{"property": "XPS core-level shifts at a defect", "host": "wurtzite AlN", "formula": "AlN", "space_group": "P6_3mc", "defect": "C on a site of N", "symbol": "C_N(-1)", "charge": -1, "series": ["Core-level shifts of the host's atoms around a guest on a site of N in wurtzite AlN"], "method": "Every value is calculated by DFT, and not measured, in the plane-wave PAW program VASP 6.6.1. The cell has 160 sites, on a lattice from r²SCAN in our DFT code, with one mean-value k-point, a cutoff of 410 eV and the PAW files Al_GW, C and N. The start is the lowest state of this charge in an earlier search of many sites, shapes and spins, in r²SCAN and HSE06. Its relaxation is in the meta-GGA r²SCAN, as a closed shell. That state's bonds, charges and core levels are used to choose at most three atoms, within 5.5 Å of the defect. On that structure, r²SCAN, the screened hybrid HSE06 and the GGA PBEsol give each one's binding energy as the difference of two total energies (ΔSCF), without and with a whole core hole. Its electron leaves the cell, the valence electrons relax, and the atoms and the other core electrons are held. The hole has no spin, and there is no spin–orbit coupling. Such an energy holds a constant of the PAW file, so only its shift is given, from a reference in the same supercell. Our own code aligns each cell with the perfect one by its far atoms' core levels, and takes out the potential of a charged defect's images, as Kumagai and Oba's point charges (Phys. Rev. B 89, 195205) in the crystal's calculated static permittivity. Bader charges are from critic2, with the smooth valence density summed in the whole density's basins, so they can differ from all-electron ones. The warm-ups start from neutral atoms' density, which in a charged cell draws a harmless warning from VASP's mixer (BRMIX).", "definitions": "A positive shift is to a higher binding energy. It's that between two peaks of one sample, with one Fermi level, in the limit of few defects. A defect that moves the Fermi level also moves all the peaks together, which isn't counted. A charged defect's own potential is counted, with no screening by free carriers or by a nearby defect of the other sign. The initial-state part is from the Kohn–Sham core level in the ground state, and the screening part is the rest, which is negative where the electrons screen the hole better than at the reference. The final state is the one that an SCF with a closed shell reached, and there are no satellites, widths or intensities. Few atoms lie beside a dilute defect, so a shift doesn't show that its peak could be seen. A small v is a vacancy.", "lab_check": "This method missed its lab check, whose mark was a mean miss of 25%. On 36 shifts of a host's atom with one or two known bonds changed, r²SCAN's mean miss was 0.63 eV, or 56% of the measured shifts' mean size (59% in HSE06 and 52% in PBEsol). Of the 34 that were measured at 0.3 eV or more, it gave 33 the right sign and 1 almost no shift, but it gave the smaller shift of Si–H in silicon the wrong sign. All are lines of O, C, Si, Ge or As, so no metal's line was checked, and none was measured at a lone defect in a bulk crystal. They are of the same bond at a surface, at an interface or in a film, where its strain, screening and charge differ. Our shift was too large in 13 of the 14 where our defect was charged (mostly O–H), and too small in 15 of the 22 where it was neutral. On 6 shifts between two forms of a guest, mostly in heavily doped or implanted samples, r²SCAN's mean miss was 2.55 eV (89%), with every sign right. Most of that miss is from two shifts in SiO₂ between forms of opposite charge, which it made about 2.5 times too large.", "known_error": "In our tests in r²SCAN, a cell about twice as large moved 35 shifts at 16 charged defects by a mean 0.02 eV (1.5% of their mean size) and at most 0.08, and 12 shifts at 6 neutral ones by a mean 0.04 eV (6%) and at most 0.15, at a deep defect in silicon. A cutoff of 600 eV with harder PAW files for the light elements moved 20 shifts by a mean 0.01 eV (0.7%). Like atoms' core levels in the perfect cells differ by up to 0.04 eV, and mostly by under 0.01, so a shift of under 0.1 eV means little. Searching 61 defects again, with three times the random moves, found a lower state at 7 of their 183 stable charges (4%).", "notes": ["C's own line isn't given, as this defect is the reference for C's other forms in this crystal.", "In our tests on a few gas molecules, the frozen core of this PAW file for Al put two Al 2p shifts a mean 0.15 eV (12%) off all-electron ΔSCF's in PySCF."], "lines": [{"line": "Al 2p", "atom": "Al2", "which": "the Al whose bonds the defect changes most, or one of several such, which is on or near a site of its own, 1.9 Å from the nearest part of the defect", "neighbours_in_r²SCAN": "1 C at 1.89 Å and 3 N at 1.91 to 1.92 Å", "Bader_charge_in_r²SCAN_e": 2.37, "against": "the line of Al in the perfect crystal", "shift_eV": {"r²SCAN": -1.3, "HSE06": -1.3, "PBEsol": -1.23}, "agreement_between_methods": "The three methods agree on the sign. They span 0.07 eV, or 5% of their mean size.", "parts_in_r²SCAN_eV": {"initial_state": -1.17, "screening": -0.13}, "alignment_and_images_included_in_r²SCAN_eV": -0.4, "reference_sites_in_r²SCAN": [{"neighbours": "4 N at 1.89 to 1.90 Å", "Bader_charge_e": 2.4}]}, {"line": "N 1s", "atom": "N7", "which": "of the N at and around the defect, the one with the largest initial-state shift, which is on or near a site of its own, 3.1 Å from the nearest part of the defect", "neighbours_in_r²SCAN": "4 Al at 1.87 to 1.92 Å", "Bader_charge_in_r²SCAN_e": -2.41, "against": "the line of N in the perfect crystal", "shift_eV": {"r²SCAN": -0.63, "HSE06": -0.63, "PBEsol": -0.6}, "agreement_between_methods": "The three methods agree on the sign. They span 0.03 eV, or 5% of their mean size.", "parts_in_r²SCAN_eV": {"initial_state": -0.61, "screening": -0.02}, "alignment_and_images_included_in_r²SCAN_eV": -0.39, "reference_sites_in_r²SCAN": [{"neighbours": "4 Al at 1.89 to 1.90 Å", "Bader_charge_e": -2.4}]}], "structure_in_r²SCAN": {"shape": "One C lies on a 4-fold site of N, with 4 Al at 1.89 to 1.91 Å.", "largest_force_eV_per_Å": 0.02, "triplet_above_the_closed_shell_at_this_structure_and_k_point_eV": 5.04, "nearest_and_most_shifted_atoms": {"columns": "atom, x, y and z (Å from the defect's middle), Bader charge (e), and initial-state shift (eV; Al 2p and N 1s) from its own site in the perfect crystal, or for one of the defect's own atoms from its reference", "rows": ["C1 0.000 0.000 0.000 -2.94 –", "Al2 1.558 0.900 0.566 +2.37 -1.17", "Al3 -1.557 0.900 0.567 +2.37 -1.17", "Al4 0.000 -1.800 0.566 +2.36 -1.16", "Al5 0.000 0.001 -1.907 +2.37 -1.06", "Al6 0.000 0.000 2.977 +2.40 -0.38", "N7 1.584 0.915 2.490 -2.41 -0.61", "N8 0.000 -1.831 2.489 -2.41 -0.61", "N9 -1.584 0.916 2.491 -2.41 -0.61", "N10 0.001 -1.808 -2.553 -2.40 -0.59", "N11 -1.565 0.904 -2.554 -2.40 -0.59", "N12 1.566 0.904 -2.554 -2.40 -0.59", "N13 -3.139 0.009 -0.030 -2.40 -0.58", "N14 3.140 0.008 -0.030 -2.40 -0.58", "N15 -1.565 -2.725 -0.030 -2.40 -0.58", "N16 -1.577 2.719 -0.029 -2.40 -0.57"]}, "primitive_cell_Å": ["3.1071 0.0000 0.0000", "-1.5536 2.6908 0.0000", "0.0000 0.0000 4.9789"], "supercell_matrix": [[-4, 0, 0], [1, -2, 2], [2, 5, 0]], "nearest_image_Å": 12.4}, "run_times": ["r²SCAN relaxation in VASP, with core levels and a triplet's single point (160 atoms): 406 s on 16 vCPUs (AMD EPYC).", "r²SCAN relaxation of the perfect cell in VASP, with core levels (160 atoms): 205 s on 16 vCPUs (AMD EPYC).", "r²SCAN single point in VASP, and its Bader charges in critic2, 2 runs (160 atoms): 245 to 312 s each on 16 vCPUs (AMD EPYC).", "r²SCAN single points without a core hole and with each, in VASP, from a semilocal warm-up, 3 runs (160 atoms): 252 to 778 s each on 16 vCPUs (AMD EPYC).", "HSE06 single point without a core hole, in VASP, from a semilocal warm-up, 2 runs (160 atoms): 627 to 636 s each on 16 vCPUs (AMD EPYC, Intel Xeon).", "HSE06 single point with a core hole, in VASP, from a semilocal warm-up, 4 runs (160 atoms): 332 to 660 s each on 16 vCPUs (AMD EPYC, Intel Xeon).", "PBEsol single points without a core hole and with each, in VASP, from a semilocal warm-up, 3 runs (160 atoms): 89 to 164 s each on 16 vCPUs (Intel Xeon).", "PBEsol single point without a core hole, in VASP, from a semilocal warm-up (160 atoms): 59 s on 16 vCPUs (Intel Xeon)."]}